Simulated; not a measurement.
{"formula": "BaAg2SnSe2S2", "space_group": "C2", "property": "band gap", "method": {"name": "HSE06, without phonons or spin–orbit coupling, but for the values that name the coupling", "program": "dft", "known_error": "In our tests on 80 compounds of Cu or Ag, HSE06 missed the measured gap by 0.35 eV on average, and was usually too narrow."}, "notes": ["The change that spin–orbit coupling makes to the gap is from HSE06 made self-consistent with it.", "Coordinates of k are in the reciprocal axes of the conventional cell."], "structure": {"cell": {"a": 9.968, "b": 8.215, "c": 7.001, "beta": 132.87}, "sites": [["Ag", "2a", 0, 0, 0], ["Ag", "2a", 0, 0.3648, 0], ["Ba", "2b", 0, 0.6959, 0.5], ["Sn", "2b", 0, 0.2025, 0.5], ["Se", "4c", 0.2031, 0.0254, 0.9035], ["S", "4c", 0.1897, 0.369, 0.4825]], "relaxed_in": "r²SCAN+rVV10", "starting_structure": "a calculated one from the Open Quantum Materials Database"}, "values": {"band_gap_eV": 1.13, "gap_type": "indirect", "valence_top_at": "zone-boundary point k = (0, 1, 0)", "conduction_bottom_at": "Γ", "least_direct_gap_eV": 1.54, "least_direct_gap_at": "zone-boundary point k = (0, 1, 0)", "band_gap_with_spin_orbit_eV": 1.12, "least_direct_gap_with_spin_orbit_eV": 1.54}, "ground_state": {"method": "r²SCAN+rVV10", "program": "dft", "energy_above_hull_meV_per_atom": 6, "band_gap_eV": 0.58, "band_gap_with_spin_orbit_eV": 0.58, "magnetic_order": "none"}, "run_times": {"this_property": ["HSE06 single point with band energies (8 atoms, 80 k-points, bands at 1 k-point): 37 s on 16 vCPUs (AMD EPYC).", "HSE06 single point (8 atoms, 16 k-points): 12 s on 16 vCPUs (AMD EPYC).", "HSE06+SOC single point (8 atoms, 16 k-points): 72 s on 16 vCPUs (AMD EPYC).", "Together these used 32 vCPU-minutes."]}}